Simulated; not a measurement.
{"formula": "NbVPd14", "space_group": "P4/mmm", "property": "altermagnetism and spin splitting", "method": {"name": "r²SCAN", "program": "dft", "known_error": "Its classing of a given order agreed with a second analysis for all 137 antiferromagnets in our tests, so it is as sure as the calculated order and structure."}, "notes": ["The remaining notes are on the crystal's structure and ground state.", "r²SCAN can give a metal moments that are too large, or that the real one lacks, and can choose the wrong order."], "values": {"is_altermagnet": false, "largest_spin_moment_within_a_sphere_μB": 1.38}, "structure": {"cell": {"a": 5.534, "c": 7.798}, "sites": [["Nb", "1a", 0, 0, 0], ["V", "1c", 0.5, 0.5, 0], ["Pd", "1b", 0, 0, 0.5], ["Pd", "1d", 0.5, 0.5, 0.5], ["Pd", "2e", 0, 0.5, 0.5], ["Pd", "2f", 0, 0.5, 0], ["Pd", "8r", 0.251, 0.251, 0.2418]], "relaxed_in": "r²SCAN", "starting_structure": "a calculated one from the Alexandria database"}, "ground_state": {"method": "r²SCAN", "program": "dft", "energy_above_hull_meV_per_atom": 31, "magnetic_order": "antiferromagnetic"}, "notes_on_the_results": {"notes": ["In the calculated order, spins are opposed in all of the V–V pairs at 5.53 Å and in all at 7.80 Å. The real crystal's pattern can be another.", "It isn't an altermagnet, since a translation takes one spin's atoms to the other's, which makes the two spins' bands the same at every k-point. None of the orders that were searched is one."]}}